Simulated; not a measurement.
{"formula": "MnIn2PaO6", "space_group": "R3", "property": "Bader charges", "method": {"name": "r²SCAN+U (U = 1.7 eV on Mn), with Bader's analysis of the density", "program": "our DFT code", "known_error": "In our tests on over 100 crystals, our DFT code's and VASP's mean charges of an element differed by 0.01 e in the median, and by about 0.3 e at most, in perchlorates, where our DFT code's match a calculation with all the electrons."}, "notes": ["A Bader charge is not an oxidation state: in a salt it's usually smaller, and in an alloy it also counts how the atoms share the space.", "Our own script averages the atoms' charges, and gives any maximum of the density on a bond between two like atoms of a non-metal or metalloid to those atoms.", "Electrons between the atoms, as in an electride, count as an atom's unless the density has a maximum there.", "The values leave out spin–orbit coupling.", "The remaining notes are on the crystal's structure and ground state.", "Few compounds of Pa have been made, so a missing competing phase is likelier than usual.", "A partly filled 5f shell has several states in r²SCAN, and a calculation can end in one that is up to 0.1 eV per atom above the lowest, with another gap and another ranking of the magnetic orders.", "r²SCAN puts the filled 5f levels of protactinium too high and the empty ones too low, which can close a gap, and then makes its magnetic order unreliable.", "r²SCAN+U can choose the wrong magnetic order, or give one to a crystal that really has none."], "caution": "The crystal's structure or ground state is in some doubt; see the notes after the results.", "structure": {"cell": {"a": 5.632, "c": 14.742}, "sites": [["Mn", "3a", 0, 0, 0], ["In", "3a", 0, 0, 0.2159], ["In", "3a", 0, 0, 0.7149], ["Pa", "3a", 0, 0, 0.4992], ["O", "9b", -0.0056, 0.7007, 0.6084], ["O", "9b", -0.0169, 0.2846, 0.1086]], "relaxed_in": "r²SCAN+U (U = 1.7 eV on Mn)", "starting_structure": "a calculated one from the Alexandria database"}, "values": {"mean_charges_e": {"Mn": 1.54, "In": 1.89, "Pa": 2.67, "O": -1.33}, "mean_basin_volumes_Å3": {"Mn": 10.8, "In": 12.4, "Pa": 17.4, "O": 13.7}}, "ground_state": {"method": "r²SCAN+U", "program": "our DFT code", "energy_above_hull_meV_per_atom": 192, "magnetic_order": "ferromagnetic", "kind_of_order_is_decided_in_this_method": false}, "notes_on_the_results": {"notes": ["The remaining notes are on the crystal's structure and ground state.", "The ground state's moments on protactinium are the spins alone, without the orbital moments that spin–orbit coupling brings. The real moments on protactinium, and their order, may be quite different, or they may vanish.", "The magnetic order is undecided, since the lowest states are too close to rank with confidence.", "The crystal comes out as a metal with its U, which suits insulators: a U favours moments, and an order of charges or orbitals that would open a gap can be missed."]}, "run_times": {"this_property": ["Our DFT code, r²SCAN+U single point with Bader charges (10 atoms, 784 k-points, spin-polarised): 58 s on 16 vCPUs (Intel Xeon)."]}}